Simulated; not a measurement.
{"formula": "Be5Te3Se2", "space_group": "I-4m2", "property": "point defect", "of": {"defect": "interstitial Te"}, "method": {"name": "r²SCAN supercell at one k-point, searched from several starting structures in PBEsol, corrected for its size, and set against HSE06's band edges", "program": "VASP 6.6.1, with our DFT code for the band edges and the permittivity, and pydefect 0.10.1 for the correction"}, "notes": ["Charges from +2 to −2 were calculated, in a supercell of 90 atoms whose images lie 11.6 Å apart. There, at one mean-value k-point, away from Γ, VASP relaxed 51 defect structures with PBEsol, and then, with r²SCAN, the best at each charge that the defect held. A relaxation stops, often at its first step in the second functional, once it is predicted to gain under 4 meV more in the first or 8 meV in the second, and that gain is counted. One that runs out of steps may have up to 50 meV left. The size correction (after Kumagai and Oba) uses a static permittivity of 8.0 to 8.2 by axis.", "Only its likeliest places were calculated, so a lower one may have been missed. Only the nearest neighbours are listed, so longer bonds may be left out. HSE06 often makes so wide a gap too narrow, by a few tenths of an eV or, in the widest, by over 2 eV, so levels may lie further from one edge or both than is given, and one just inside the true gap may be missed. The edges' error also passes into the formation energies of charged states, and of those with a shallow or localised carrier.", "Each charge's spin was chosen at a k-point that splits degenerate levels, and in PBEsol unless another came close there, so a higher one may be the true one.", "The remaining notes are on the crystal's structure and ground state.", "The gap in r²SCAN is typically 20 to 30% too narrow, by our tests.", "With spin–orbit coupling a gap in r²SCAN is usually too narrow, so it needn't be nearer the real one than the gap without."], "caution": "Some of these results are doubtful; see the notes after them.", "structure": {"cell": {"a": 3.871, "c": 27.197}, "sites": [["Be", "2a", 0, 0, 0], ["Be", "4e", 0, 0, 0.1968], ["Be", "4e", 0, 0, 0.4098], ["Te", "2c", 0, 0.5, 0.25], ["Te", "4f", 0, 0.5, 0.6437], ["Se", "4f", 0, 0.5, 0.0451]], "relaxed_in": "r²SCAN", "starting_structure": "a calculated one, made by putting other elements into a structure from the Materials Project or the Crystallography Open Database and relaxing it with the learned potential PET-OMat"}, "values": {"host_band_gap_eV": 2.66, "stable_charges": [0, -2], "transition_levels": [{"charges": "0/-2", "above_valence_band_eV": 2.32, "below_conduction_band_eV": 0.34}], "formation_energy_with_fermi_level_at_valence_band_top_eV": {"0": 3.47, "-2": 8.11}, "formation_energy_with_fermi_level_in_mid_gap_eV": 3.47, "growth_for_these_energies": {"favours_the_defect": "most", "chemical_potentials_from_elements_at_0_K_eV": {"Te": 0.0}, "in_equilibrium_with": ["the phases into which the crystal would decompose, in its place", "elemental Te"]}, "opposite_growth": {"chemical_potentials_from_elements_at_0_K_eV": {"Te": -0.93}, "in_equilibrium_with": ["the phases into which the crystal would decompose, in its place", "elemental Be", "solid BeTe from the Materials Project"], "adds_to_formation_energy_eV": 0.93}}, "ground_state": {"method": "r²SCAN", "program": "our DFT code", "energy_above_hull_meV_per_atom": 34, "magnetic_order": "none"}, "notes_on_the_results": {"notes": ["Aligned by the mean electrostatic potential, HSE06's valence-band top lies 0.30 eV below r²SCAN's, and its conduction-band bottom 0.03 eV above r²SCAN's, whose gap is 2.33 eV with the supercell's settings. These values leave out spin–orbit coupling, which narrows the ground state's gap by 0.27 eV. Unless it is said below, a deep level stays put while those edges move, so its depth changes by that edge's shift.", "The level (0/−2) takes more than one electron at once (negative U), and there the charge −1 lies 0.33 eV higher with its hole self-trapped (and its self-interaction taken out). No positive state was found to be stable in the gap (though the crossing (+2/0) lies only 0.09 eV inside the valence band).", "At a charge of −2, it has 4 Be at 2.41 to 2.49 Å, and one Se atom has moved 3.6 Å away from it. At a charge of 0, it has 4 Be at 2.43 Å, and one Se atom has moved 4.4 Å away from it.", "At a charge of +2 it or the atoms near it can rearrange, but the best such structure that was found misses being stable by 0.19 eV where it comes nearest: it has 4 Be at 2.46 to 2.67 Å and 1 Se at 2.84 Å, and one Se atom has moved 2.7 Å away from it.", "These energies put the crystal 34 meV per atom above its competing phases of other formulas, so it is taken as level with them, which narrows the chemical potentials' range or fixes them.", "The following capture's numbers are only for information, and aren't settled, since one of its two states is never stable. At a charge of −1 the defect can capture an electron from the conduction-band bottom, which frees 0.67 eV. Its luminescence isn't settled, since the defect has no clear centre, which the size correction needs for a change of charge with the atoms held, so these numbers are only for information. The atoms then move, and give 0.63 eV to phonons, so the emission peaks at 0.04 eV. By the forces that set off that motion, the phonons' mean energy is 33 meV, and so the Huang–Rhys factor is 19. That makes the band 0.34 eV wide at half its height in the cold, and 0.45 eV at 300 K. The two states' parabolas cross 0.00 eV up, which is the classical barrier to capture without light. Any error in HSE06's gap passes into these energies. This capture is at the level (−1/−2), 1.99 eV above the valence-band top and 0.67 eV below the conduction-band bottom. That isn't among the levels above, since the state at a charge of −1 misses being stable by 0.33 eV where it comes nearest. In that state the hole traps itself. It is shared by two Se, which close from 2.85 to 2.64 Å and hold 30% and 25% of its orbital. Stiff modes rule the phonons' mean energy, so the Huang–Rhys factor is a lower bound. By these energies so much of what the capture frees goes to phonons that it would hardly give light, so its peak and width are only for information. In our tests in GaN, this method's emission peaks were 0.15 to 0.9 eV too low.", "At charges of +2, 0 and −2, 15 of the structures began with this Te exchanged with a nearby Se. Low-lying results were relaxed at neighbouring charges too. The promising ones were relaxed with r²SCAN too, and were to count only where they lay over 0.05 eV below the best other structure. In VASP's runs with r²SCAN, those led to a lower structure than the rest of the search did, by 0.10 eV at +2, 0.32 eV at +1, 0.68 eV at 0 and 1.30 eV at −2. At +2, +1, 0 and −2 this Te has taken the place of one Se, and lies 0.04 to 0.23 Å from that site. So the defect is there really Te on Se's site, with an interstitial Se 2.84 to 4.47 Å away. At 0 that Se has 2 Be at 2.12 to 2.21 Å and 1 Se at 2.27 Å. At +2 that Se is bonded to one of the host's Se, at 2.28 Å. At +1 that Se is bonded to one of the host's Se, at 2.27 Å. No barrier between the forms was calculated, so a higher one may persist, with other levels. The distortions that might trap a carrier at −2 were sought only on the Te and the atoms nearest it, which needn't include the displaced Se. Once this Te has the site of one Se, and that atom lies about 4.5 Å away or more, the two are taken as separate defects, and aren't counted here. Those may together cost less.", "Where this defect's charge is −2, an atom has left its site, or a carrier lies some way off, so the defect has no clear centre. The size correction's point charge is then put at whichever of several places, among the defect's parts, makes the correction largest. One point charge describes so extended a defect only roughly, so that energy and its levels are less sure.", "These numbers aren't settled, and are only for information. With the Fermi level at the valence-band top, the formation energy came out at 3.66 eV at a charge of +2 and 3.71 eV at +1.", "With the Fermi level at the valence-band top, the formation energy is 6.12 eV at a charge of −1. By these runs that charge is never stable."], "on_the_method": {"known_error": "This sort of defect wasn't checked systematically, but donors' levels deeper than 0.1 eV were 0.4 eV from measured ones on average, and anion vacancies' 0.6 eV; formation energies were 0.5 eV off for Schottky and Frenkel pairs, nearly all in halides, and a like calculation of neutral oxygen vacancies was 0.8 eV off."}}, "run_times": {"this_property": ["Our DFT code, r²SCAN single point (10 atoms, 49 k-points): 9 s on 4 vCPUs (AMD EPYC).", "Our DFT code, HSE06 single point with band energies (10 atoms, 49 k-points, bands at 3 k-points): 67 s on 16 vCPUs (AMD EPYC).", "Our DFT code, r²SCAN single point with band energies (10 atoms, 144 k-points, bands at 4 k-points): 11 s on 4 vCPUs (AMD EPYC).", "Our DFT code, r²SCAN DFPT Γ-point phonons, permittivity and Born charges with their ground state (10 atoms, 81 k-points, further k-points of its own for the field's response): 34 s on 16 vCPUs (AMD EPYC).", "pydefect, finite-size charge corrections, 57 runs: 2 to 8 s each on 4 vCPUs, summing to 3.1 min.", "Its runs, timed or not, include those on the perfect crystal, and any on an element, but not those behind its hull of competing phases."]}}